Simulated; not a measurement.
{"formula": "Nb7O13", "space_group": "P-1", "property": "band gap", "method": {"name": "HSE06, without phonons or spin–orbit coupling", "program": "dft", "known_error": "In our one test on a magnet of a 4d or 5d metal HSE06's gap was about 2 eV wider than the measured one, and in 44 magnetic insulators of 3d metals it missed by 0.7 eV on average."}, "notes": ["Whether the gap is direct is judged in the zone of the magnetic cell, which is twice as large as the crystal's primitive cell and folds its bands.", "An atomic sphere holds only a third to three quarters of a 4d or 5d ion's spin.", "The remaining notes are on the crystal's structure and ground state.", "Without a U, r²SCAN can turn an insulating oxide or halide with moments into a metal.", "r²SCAN can give a metal moments that are too large, or that the real one lacks, and can choose the wrong order."], "caution": "Some of these results are doubtful; see the notes after them.", "structure": {"cell": {"a": 5.824, "b": 7.492, "c": 11.685, "alpha": 84.75, "beta": 87.16, "gamma": 68.92}, "sites": [["Nb", "1a", 0, 0, 0], ["Nb", "1c", 0, 0.5, 0], ["Nb", "2i", 0.1385, 0.3239, 0.5429], ["Nb", "2i", 0.1919, 0.4864, 0.3053], ["Nb", "2i", 0.2164, 0.8001, 0.5625], ["Nb", "2i", 0.2607, 0.9641, 0.2911], ["Nb", "2i", 0.3875, 0.7747, 0.8635], ["Nb", "2i", 0.4109, 0.2645, 0.8357], ["O", "2i", 0.0198, 0.4336, 0.8318], ["O", "2i", 0.0913, 0.5921, 0.6101], ["O", "2i", 0.114, 0.719, 0.9462], ["O", "2i", 0.1488, 0.8831, 0.7127], ["O", "2i", 0.167, 0.7385, 0.3799], ["O", "2i", 0.1931, 0.0471, 0.472], ["O", "2i", 0.2277, 0.9024, 0.1304], ["O", "2i", 0.2877, 0.0483, 0.8994], ["O", "2i", 0.3315, 0.2034, 0.2521], ["O", "2i", 0.3648, 0.3322, 0.0168], ["O", "2i", 0.3852, 0.2002, 0.673], ["O", "2i", 0.4471, 0.3404, 0.4435], ["O", "2i", 0.4963, 0.5047, 0.7955]], "relaxed_in": "r²SCAN", "starting_structure": "a guess, made by putting other elements into another crystal's structure, and relaxing or resizing it with learned potentials"}, "values": {"band_gap_eV": 0.31, "gap_type": "indirect", "least_direct_gap_eV": 0.4, "sizes_of_the_largest_moments_within_atomic_spheres_μB": {"Nb": 0.49}}, "ground_state": {"method": "r²SCAN", "program": "dft", "energy_above_hull_meV_per_atom": 63, "band_gap_eV": 0.0, "magnetic_order": "antiferromagnetic"}, "notes_on_the_results": {"notes": ["HSE06 can hold up moments and open a false gap in a compound of a 4d or 5d metal that is really a metal, as many ruthenates and molybdates are."]}, "run_times": {"this_property": ["HSE06 single point with band energies, 3 runs (80 atoms, 4 k-points, spin-polarised): from 3.7 min to 7.1 min (both of those: bands at 3 k-points) on 32 vCPUs (Intel Xeon), summing to 17 min.", "PBEsol+U single point, 6 runs (80 atoms, 4 k-points, spin-polarised): 36 s to 1.9 min each on 16 vCPUs (Intel Xeon), summing to 6.7 min.", "PBEsol+U search for the lowest filling of the orbitals (80 atoms, 4 k-points, spin-polarised, light settings): 13 min on 16 vCPUs (Intel Xeon).", "PBEsol+U single point, 2 runs (80 atoms, 4 k-points, spin-polarised): 6.1 to 10 min each on 16 vCPUs (Intel Xeon).", "Together these used 19 vCPU-hours."]}}